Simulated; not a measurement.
{"material": "I4/m Nb₅Te₄(110) on Pm-3m TmAu(110)", "family": "joints between two conductors", "design": {"substrate": "TmAu", "film": "Nb5Te4", "fit": 1}, "method": "One abrupt interface between two stoichiometric slabs in vacuum, at 0 K, with the film strained to the substrate. Indices are on the axes of each space group's standard setting. Each crystal was relaxed beforehand in r²SCAN+rVV10 in VASP. The learned potential PET-MAD ranked its faces and endings, and with D3 chose the arrangement, and but for magnetic metals and some other magnets set the film's thinning and inner displacements and each slab's far face, which DFT holds as they are. r²SCAN+rVV10 in our DFT code (PAW, 480 eV, dipole correction) relaxed up to 6 Å on each side of the interface, and the same atoms of each slab alone, for up to three pairs of endings. The values are those of the pair with the highest work of separation less the cost of its two cuts, which is the potential's less what the bare slabs gain in DFT.", "check_against_measurements": {"summary": "The works were compared with published values for 30 pairs. The 6 pairs of solid elements, whose values rest on estimated surface energies, were 0.27 J/m² off (root mean square), but the 24 of a metal on a carbide, nitride or boride, mostly measured as liquid drops and then raised by 28% (the median by which the solid metals' calculated surface energies exceed their liquids' measured surface tensions), were 1.3 J/m² too high on average, and their differences hardly beat predicting none (1.15 against 1.26 J/m²). The work functions of 41 faces, nearly all of elements, were 0.31 eV off, and 0.11 eV too low on average. Works between other compounds, and the distance, are unchecked. About a fifth of the library was added after this comparison: most of its magnets, ordered alloys and semimetals, every crystal of over 24 atoms, and those with Pr, Nd or a noble gas.", "properties": {"work of separation": {"bar": "missed, with an error in a change of 1.18 J/m², against a bar of 0.45 and 1.44 for predicting no change", "least_change_taken_as_resolved": "1.45 J/m²"}, "contact potential": {"bar": "missed, with an error in a change of 0.41 eV, against a bar of 0.30 and 0.82 for predicting no change", "least_change_taken_as_resolved": "0.45 eV"}}}, "known_limit": "Where our DFT code holds a lanthanide's 4f shell in the core, it uses pslibrary's PAW files with an added f projector. That projector was set by agreement with VASP, so a repeat in VASP isn't wholly independent.", "warnings": ["The 4f electrons of Tm are held in the core, as for a trivalent atom, by pslibrary's PAW files with an added f projector that was set by agreement with VASP.", "Nothing tests how far the two crystals would react in time, or whether this interface could be grown. Other faces, endings or oxygen contents can give very different values."], "substrate": {"formula": "TmAu", "space_group": "Pm-3m", "lattice_lengths_A": [3.51, 3.51, 3.51], "face": "(110)", "cells_in_the_ending": 1, "outer_planes_before_relaxing": "TmAu, TmAu at 2.5 Å", "on_the_relaxed_bare_face": "each element's outermost atom lies at a depth of 0.0 Å for Tm and 0.2 Å for Au", "bare_work_function_eV": 3.61}, "film": {"formula": "Nb5Te4", "space_group": "I4/m", "lattice_lengths_A": [10.336, 10.336, 3.685], "face": "(110)", "cells_in_the_ending": 1, "outer_planes_before_relaxing": "NbTe, Te at 0.9 Å, Nb at 2.0 Å, Nb at 2.5 Å", "on_the_relaxed_bare_face": "each element's outermost atom lies at a depth of 0.0 Å for Te and 0.7 Å for Nb", "note": "The lattice lengths are the unstrained crystal's, and the bare levels the strained film's.", "bare_work_function_eV": 3.9}, "fit": "2 cells of Nb₅Te₄(110) on 3 of TmAu(110), with [001] along [001], in 52.3 Å² and 66 atoms; the film is strained by +1.9% and −4.8% in the plane and +1.9% along its normal", "values": {"work_of_separation_J_per_m2": 1.45, "shortest_distance_across_A": 3.03, "contact_potential_eV": 0.29}, "standard_errors": {}, "definitions": {"work_of_separation_J_per_m2": "The energy to part the interface into two relaxed slabs, with the film still strained.", "shortest_distance_across_A": "The shortest distance between an atom of the substrate and one of the film.", "contact_potential_eV": "The film's work function less the substrate's, on the bare faces that join."}, "search": ["the learned potential PET-MAD, with D3's dispersion, relaxed 32 placings, and has a work of separation of 1.67 J/m² for this one", "TmAu ends, before relaxing and in one cell of its face, in TmAu, TmAu at 2.5 Å", "Nb₅Te₄ ends, before relaxing and in one cell of its face, in NbTe, Te at 0.9 Å, Nb at 2.0 Å, Nb at 2.5 Å", "the potential has no spin, and was given Y in place of Tm"], "other_endings": [], "bonding": "shortest distance across 3.03 Å (Te–Tm, the film's atom first); contacts within 1.17 times their covalent radii and 0.7 Å of both atoms' shortest: Te–Tm 13.4 per nm² at 3.03–3.37 Å, Te–Au 3.8 per nm² at 3.08–3.09 Å, Nb–Tm 5.7 per nm² at 3.28–3.77 Å", "structure": {"cell_A": [[3.51, 0.0, 0.0], [0.0, 14.89, 0.0], [0.0, 0.0, 38.4]], "symbols": "Tm Au Tm Au Tm Au Tm Au Tm Au Tm Au Tm Au Tm Au Tm Au Tm Au Tm Au Tm Au Tm Au Tm Au Tm Au Te Nb Te Nb Nb Nb Te Nb Te Te Nb Te Nb Nb Nb Te Nb Te Te Nb Te Nb Nb Nb Te Nb Te Te Nb Te Nb Nb Nb Te Nb Te", "substrate_atoms": 30, "positions_from_the_learned_potential_A": [[3.51, 14.89, 6.61], [1.75, 2.48, 6.92], [3.51, 2.48, 9.3], [1.75, 14.88, 9.1], [0.0, 0.0, 11.85], [1.75, 2.48, 11.85], [0.0, 2.51, 14.33], [1.76, 0.03, 14.56], [0.0, 14.82, 17.2], [1.76, 2.45, 16.57], [3.51, 4.96, 6.61], [1.75, 7.44, 6.92], [3.51, 7.44, 9.3], [1.75, 4.96, 9.1], [0.0, 4.96, 11.85], [1.75, 7.44, 11.85], [0.0, 7.37, 14.44], [1.76, 4.97, 14.74], [0.0, 4.95, 17.28], [1.76, 7.41, 16.91], [3.51, 9.93, 6.61], [1.75, 12.41, 6.92], [3.51, 12.4, 9.3], [1.75, 9.92, 9.1], [0.0, 9.93, 11.85], [1.75, 12.41, 11.85], [0.0, 12.44, 14.36], [1.76, 9.86, 14.41], [0.0, 9.95, 16.93], [1.76, 12.41, 16.66], [1.76, 14.09, 31.79], [1.76, 8.74, 31.07], [0.01, 10.89, 31.09], [0.01, 13.27, 29.68], [1.76, 0.7, 29.08], [1.76, 10.54, 28.81], [1.76, 13.05, 27.51], [0.0, 0.29, 26.9], [0.0, 9.93, 26.61], [0.0, 13.82, 24.46], [0.0, 8.58, 24.16], [1.76, 10.69, 23.6], [1.76, 13.18, 22.33], [0.0, 0.67, 21.98], [0.0, 10.57, 21.44], [0.0, 13.02, 20.03], [1.76, 0.29, 19.87], [1.76, 9.81, 19.4], [0.0, 6.65, 31.79], [0.0, 1.3, 31.07], [1.76, 3.45, 31.09], [1.76, 5.83, 29.68], [0.0, 8.14, 29.08], [0.01, 3.1, 28.81], [0.0, 5.6, 27.51], [1.76, 7.73, 26.9], [1.76, 2.49, 26.61], [1.76, 6.37, 24.46], [1.76, 1.13, 24.16], [0.0, 3.26, 23.56], [0.0, 5.82, 22.31], [1.76, 8.13, 21.91], [1.76, 3.01, 21.39], [1.76, 5.5, 20.01], [0.0, 7.62, 19.67], [0.0, 2.39, 19.24]], "relaxed_positions_A": [[3.51, 14.89, 6.61], [1.75, 2.48, 6.92], [3.51, 2.48, 9.3], [1.75, 14.88, 9.1], [0.0, 0.0, 11.85], [1.75, 2.48, 11.85], [0.0, 2.49, 14.24], [1.76, 0.01, 14.41], [0.0, 14.76, 16.99], [1.76, 2.36, 16.44], [3.51, 4.96, 6.61], [1.75, 7.44, 6.92], [3.51, 7.44, 9.3], [1.75, 4.96, 9.1], [0.0, 4.96, 11.85], [1.75, 7.44, 11.85], [0.0, 7.38, 14.33], [1.76, 4.94, 14.56], [0.0, 4.95, 17.03], [1.76, 7.41, 16.62], [3.51, 9.93, 6.61], [1.75, 12.41, 6.92], [3.51, 12.4, 9.3], [1.75, 9.92, 9.1], [0.0, 9.93, 11.85], [1.75, 12.41, 11.85], [0.0, 12.41, 14.29], [1.76, 9.85, 14.35], [0.0, 9.91, 16.8], [1.76, 12.39, 16.54], [1.76, 14.22, 31.68], [1.75, 8.87, 30.96], [0.0, 11.02, 30.99], [0.0, 13.4, 29.57], [1.76, 0.83, 28.98], [1.76, 10.67, 28.7], [1.76, 13.18, 27.4], [0.0, 0.42, 26.79], [0.0, 10.06, 26.5], [0.0, 13.95, 24.36], [0.0, 8.71, 24.06], [1.76, 10.84, 23.47], [1.76, 13.31, 22.19], [0.0, 0.74, 21.86], [0.0, 10.65, 21.3], [0.0, 13.06, 19.91], [1.76, 0.35, 19.72], [1.76, 9.79, 19.27], [0.0, 6.78, 31.68], [0.0, 1.43, 30.96], [1.76, 3.58, 30.99], [1.76, 5.96, 29.57], [0.0, 8.27, 28.98], [0.0, 3.23, 28.7], [0.0, 5.73, 27.4], [1.76, 7.86, 26.79], [1.76, 2.62, 26.5], [1.76, 6.5, 24.36], [1.76, 1.26, 24.06], [0.0, 3.39, 23.34], [0.0, 6.02, 22.06], [1.76, 8.3, 21.86], [1.76, 2.96, 21.2], [1.76, 5.41, 19.68], [0.0, 7.57, 19.74], [0.0, 2.39, 18.98]], "largest_force_eV_per_A": 0.05}, "run_times": ["structure search with the learned potential PET-MAD and D3 (66 atoms): 78 s on 16 vCPUs (Intel Xeon).", "r²SCAN+rVV10 relaxation of a slab in our DFT code, 3 runs (30 to 66 atoms): 89 to 353 s each on 16 vCPUs (Intel Xeon).", "r²SCAN+rVV10 single point of a slab in our DFT code, 3 runs (30 to 66 atoms): 35 to 263 s each on 16 vCPUs (Intel Xeon)."]}